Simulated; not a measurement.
{"step": "SiH4* → SiH3* + H*", "covered_by": "CO*, 9 in the cell, or 7.8 a nm²", "face": "NiSi₂(111)", "about": "Part of a network of reactions for the thermal atomic layer deposition of NiSi2 on itself. The slab was cut from the crystal at rev-vdW-DF2's lattice (a = 5.437 Å), and is 10.9 Å thick, with its lowest 50% of atoms held and Si outermost. In rev-vdW-DF2 it had the lowest surface energy of 18 endings of 9 low-index faces that aren't polar, each in its smallest cell, at chemical potentials midway between those of the film's equilibria with its two neighbouring solids. In rev-vdW-DF2's tests of this slab with Cl, CO and an adatom, a finer k-mesh than the energies' moved an energy of adsorption by up to 0.02 eV (2.5%), a wider cell (where the site was the same) by 0.009 eV (1.1%), and more held layers by 0.01 eV (1.2%), where the percentages are of those energies' mean size.", "method": "Plane-wave PAW DFT in our DFT code. rev-vdW-DF2 made the structures and vibrations, from starts that learned potentials proposed, and r²SCAN+rVV10, optB88-vdW and RPBE are single points on those structures. optB88-vdW is close kin to rev-vdW-DF2, so their agreement shows little. RPBE has no dispersion, so it binds large fragments too weakly, to the slab and to each other. A star marks what is adsorbed. Energies are electronic, with no zero-point energy unless they say so. PET-MAD ran with D3 dispersion. The slab is Ni36Si72, with its lowest 54 atoms held, in a cell of 1.15 nm² by 30 Å, with a dipole correction. Its k-mesh is 2×2 shifted for structures and 3×3 shifted for energies, which are extrapolated from a Gaussian smearing of 0.2 eV. Each energy had a search for lower electronic states. rev-vdW-DF2's also tested for a magnet, and the other methods have spin only where it found one. In a bond or a structure the slab's atoms are marked (s) and the layer's (l), and z is from the slab's highest atom under the layer alone. Atoms count as bonded within 1.22 times the sum of their covalent radii plus 0.1 Å, and hollows of different stacking aren't told apart. Wavenumbers are with the slab held still, so by the reduced mass the stretch of a bond to one of its atoms is too low, by up to about half where that atom is much the lighter. The layer is held still too, so the stretch of a heavy atom's bond to one of its light atoms can be several times too low. The layer's copies are spectators, and whatever the equation names is added to them. Every structure has that same count, which stay whole on the slab but are arranged anew, and its energy is taken against the layer alone, as its own search arranged it, which needn't be the lowest way. What is added can squeeze the spectators into the rest of a small cell, which can cost more than on a wide face at this coverage. Only a metal atom that is added, bare or in a complex, may bond to spectators, and not if one of its ligands is their like. Any other bond to one counts as another species, and so as another step. Whether such a layer would form, or last at a process's temperature, isn't tested here. Each reactant and product is at its lowest found, in a cell of its own with the whole layer. But SiH4* was sought by landing the free molecule, so a lower form may lie behind a barrier. A path may pass through such a form, and the values still count from the given one.", "the_layer_alone_in_rev-vdW-DF2": {"copies_by_their_bonds": {"C to 1 Si": 5, "C to 1 Ni and 1 Si": 4}}, "search": "The learned potential PET-MAD began 18 scans and 40 guesses with the bonds half made, tried tops in 80 further arrangements of the spectators, and refined the lowest. DFT tried 3 of its lowest paths, and a lower one may exist. Moves between sites, of the spectators too, are taken to be faster than the step.", "known_errors": ["Against 15 barriers of small molecules on Ru, Rh, Ir and NiAl, derived from measurements (three are those of functionals that match molecular beams, one of them RPBE), the mean absolute error was 0.41 eV (46% of the mean size) in rev-vdW-DF2, 0.50 (55%) in r²SCAN+rVV10, 0.35 (39%) in optB88-vdW and 0.16 (18%) in RPBE. On average rev-vdW-DF2 put the 7 from the gas 0.56 eV (77%) too low, the 5 splittings on the surface 0.29 eV (31%) too low and the 3 recombinations 0.28 eV (22%) too high. In rev-vdW-DF2, 29 differences between them of over 0.2 eV (0.87 on average) were 58% off, and 86% had the right sign. So rev-vdW-DF2 missed our pass mark (0.2 eV and 25%, with differences under 50% off and 85% right in sign). RPBE met it. Trends between faces are barely tested. No measured case had a halogen, a precursor or a large ligand, or was on Mo or a silicide.", "That check is of clean faces. Among spectators only two values were checked, water's binding among O on Ru and CO's barrier to burning among O on Rh (with 0.44 of a layer, against the measured 0.5), and the mean absolute error was 0.18 eV (20% of the mean size) in rev-vdW-DF2, 0.33 (37%) in r²SCAN+rVV10, 0.18 (21%) in optB88-vdW and 0.27 (30%) in RPBE. These are too few for a pass.", "A lower arrangement may exist. A fragment that is no step's reactant has seldom had such a start.", "Of 161 random states and tops on covered faces, a search twice as long from another seed found one lower by over 0.1 eV for 29 (18%), by 1.12 eV at most, and only a higher one for 25. It found one for 1 of the 2 that had none.", "In 14 random cases with no spin in the narrower cells, VASP's r²SCAN+rVV10 gave the saddles' heights over their two ends within 0.008 eV of this program's on average (1.0% of their mean size), and 0.04 eV at worst."], "outcome": "On the lowest proposed path DFT couldn't converge this step's saddle, so the barrier is only an estimate, which may be too high or too low. The top is no stationary point: DFT relaxed it with its reacting coordinates held where PET-MAD's path was highest, and with springs on any other bond within the adsorbate that was about to part. Its distances from the slab were held too, as a first relaxation slid away from that point or was otherwise unsound. ", "top_above_the_reactants_eV": {"clean": {"rev-vdW-DF2": 0.81, "r²SCAN+rVV10": 0.76, "optB88-vdW": 0.89, "RPBE": 0.96}}, "top_above_the_free_molecule_eV": {"clean": {"rev-vdW-DF2": 0.61, "r²SCAN+rVV10": 0.56, "optB88-vdW": 0.63, "RPBE": 1.05}}, "top_above_the_products_eV": {"clean": {"rev-vdW-DF2": 1.54, "r²SCAN+rVV10": 1.73, "optB88-vdW": 1.6, "RPBE": 1.56}}, "reaction_energy_eV": {"covered": {"r²SCAN+rVV10": -0.72, "optB88-vdW": -0.55, "RPBE": -0.38, "signs": "agree"}, "clean": {"rev-vdW-DF2": -0.73, "r²SCAN+rVV10": -0.96, "optB88-vdW": -0.71, "RPBE": -0.6}}, "in_rev-vdW-DF2": {"apart": {"SiH4*": "it lies clear of the slab", "H*": "H to 1 Si", "SiH3*": "Si to 1 Si"}, "at_the_top": {"bonds_to_the_slab_Å": {"Si1–Si(s)": [2.83]}, "own_bonds_Å": {"Si1–H2": 1.62, "Si1–H3": 1.5, "Si1–H4": 1.49, "Si1–H5": 1.49}, "bader_charge_e": -0.01, "bader_charges_e": {"Si1": 2.48, "H2": -0.59, "H3": -0.63, "H5": -0.62}, "work_function_eV": {"the_layer_alone": 5.31, "with_it": 5.25}, "wavenumbers_cm-1": "42 67 90 234 367 390 649 801 826 936 962 1460 2097 2147 2170", "to_the_nearest_spectators_Å": ["H2–C(l) 2.67", "H4–C(l) 3.17", "Si1–O(l) 3.31"], "structure_Å": "Si1 0.00 0.00 2.39; H2 1.20 -0.25 1.33; H3 0.68 -0.55 3.61; H4 -1.15 -0.89 2.06; H5 -0.40 1.39 2.73; Si(s) -0.57 1.09 -0.16; C(l) 3.65 0.81 1.48; C(l) -2.47 -3.51 0.87; O(l) 1.61 2.87 2.04"}}, "notes": ["The two faces' tops are bound in unlike ways, so their difference includes a change of path.", "In RPBE the reactant lies above the free molecule at this structure, so barriers and rates from that state mean little there."], "doubts": ["Some of these results are doubtful; see the notes after them."], "notes_on_the_results": {"doubts": ["SiH4*, with the layer, moves an atom of the slab by about 0.86 Å, so it doesn't simply lie on the face as that was cut.", "In rev-vdW-DF2 2 of 5 starts of SiH4* didn't stay as they were. The lowest of those bonded to a spectator, or changed or pushed off one, 0.44 eV below the given state, which may be short-lived.", "The layer itself may not last. In rev-vdW-DF2 a structure of it in which two copies came within bonding distance lay 0.56 eV lower, and was set aside."]}, "run_times": ["a search for a fragment's layers with the learned potential PET-MAD (144 atoms): 4,482 s on 16 vCPUs (AMD EPYC).", "anneals by molecular dynamics, and relaxations with a learned potential, and not DFT (126 atoms): 130 s on one shared H100.", "relaxations with a learned potential, and not DFT (126 atoms): 2 s on one shared H100.", "rev-vdW-DF2 relaxation of a slab in our DFT code, 5 runs (126 atoms): 281 to 507 s each on 16 vCPUs (AMD EPYC, Intel Xeon).", "rev-vdW-DF2 single point on a slab in our DFT code, with a search for lower electronic states, 4 runs (126 to 131 atoms): 54 to 516 s each on 16 vCPUs (AMD EPYC, Intel Xeon).", "a search for a fragment's poses with the learned potential PET-MAD (113 atoms): 165 s on 16 vCPUs (AMD EPYC).", "a search for a step's saddles with the learned potential PET-MAD, 2 runs (113 to 131 atoms): 3,031 to 3,567 s each on 16 vCPUs (AMD EPYC).", "a search for a fragment's poses among spectators with the learned potential PET-MAD (131 atoms): 1,724 s on 16 vCPUs (Intel Xeon).", "rev-vdW-DF2 search for a saddle and its ends in our DFT code, with the learned potential PET-MAD choosing the steps, 2 runs (131 atoms): 2,817 to 3,451 s each on 16 vCPUs (Intel Xeon).", "r²SCAN+rVV10 single point on a slab in our DFT code, with a search for lower electronic states, 2 runs (126 to 131 atoms): 183 to 322 s each on 16 vCPUs (AMD EPYC, Intel Xeon).", "optB88-vdW single point on a slab in our DFT code, with a search for lower electronic states, 2 runs (126 to 131 atoms): 225 to 243 s each on 16 vCPUs (Intel Xeon).", "RPBE single point on a slab in our DFT code, with a search for lower electronic states, 2 runs (126 to 131 atoms): 95 to 101 s each on 16 vCPUs (AMD EPYC, Intel Xeon).", "rev-vdW-DF2 relaxation of a held top in our DFT code, with the learned potential PET-MAD choosing the steps, 2 runs (131 atoms): 126 to 311 s each on 16 vCPUs (Intel Xeon).", "rev-vdW-DF2 force constants of an adsorbate by finite differences in our DFT code (131 atoms): 390 s on 16 vCPUs (AMD EPYC)."]}